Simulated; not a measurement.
{"material": "amorphous SiO₂/largely crystalline HfO₂ with an oxide layer of 50% Nb and 50% P", "family": "dipole layers between amorphous silica and largely crystalline hafnia", "design": {"dopant": "P", "codopant": "Nb", "share": 50}, "added_cations_1e14_per_cm2": {"Nb": 3.63, "P": 3.63}, "method": "Learned potentials made this structure. NEP89 quenched the two films, and PET-MAD relaxed them, and then, with every mass set to 25 u, melted the middle of the stack at 5000 K, held it at 3200 K for 4.5 ps, cooled it to 1400 K in 9 ps and then to 100 K, and relaxed it. r²SCAN at 500 eV (PAW, Γ point, dipole correction) then relaxed it for up to 12 steps, towards 0.12 eV/Å. Atoms tagged 0 stayed where the potentials put them, and those tagged 2 moved as one body. The undoped stacks' and crystalline oxides' values were calculated beforehand in the DFT code, with the same PAW files. A threshold shift is the vacuum step of a blank, which is the same stack with a layer of HfO₂, less this stack's. In trials with P alone, no chain of bonds joined the silica to the hafnia in 3 of 16 cells. The shift of such a cell is that of two separate faces with the oxide between them, and not of a bonded gate stack.", "check_against_measurements": "This method missed its check: for six elements, differences between mean shifts were 0.32 V off, where 0.25 was allowed and predicting no change gives 0.44. That supports a large change's direction, and not its size. The other quantities are unchecked. No measured shift was compared for Nb. No measured shift was compared for P.", "limits": "There is no silicon channel, gate metal or fixed charge, and the layer was put at the interface by hand. The potentials have no explicit long-range electrostatics. PET-MAD's energies favour large dipoles more than r²SCAN's do, so it probably exaggerates differences between layers. The slab's free faces can set its gap. The melt's height is fixed by an assumed volume for each oxide, which the added thickness mostly repeats.", "note": "This is one small glass. Its step scatters from glass to glass by 0.6 to 1.2 V, depending on the layer, so only the mean of many is a prediction. A state's shares are as the DFT code divides it among the atoms, and another division would give other shares.", "zero_of_the_shifts": "The blank only adds HfO₂ to HfO₂, which should shift nothing, yet its vacuum step lies 0.26 ± 0.05 V from that of the stack with no layer, for an unknown cause. So the zero of these shifts is unsure by about that much, and those from the blank were mostly more negative than the measured ones.", "threshold_shift_of_all_cells_V": {"mean": -0.368, "standard_error": 0.099, "cells": 125, "mean_from_the_stack_with_no_layer": -0.098}, "r2SCAN": {"vacuum_step_hafnia_less_silica_eV": -1.096, "slab_gap_eV": 3.332, "highest_filled_state_shares": {"O": 0.94, "Si": 0.0, "Hf": 0.04, "Nb": 0.01, "P": 0.01}, "lowest_empty_state_shares": {"O": 0.34, "Si": 0.0, "Hf": 0.06, "Nb": 0.6, "P": 0.0}, "threshold_shift_V": 0.146, "largest_force_left_eV_per_angstrom": 0.54, "dopants": {"Nb": {"effective_coordination_number": 4.39, "oxygen_bond_angstrom": 1.897, "share_of_its_oxygens_on_Si": 0.11, "share_of_its_oxygens_on_Hf": 0.5}, "P": {"effective_coordination_number": 3.9, "oxygen_bond_angstrom": 1.535, "share_of_its_oxygens_on_Si": 0.0, "share_of_its_oxygens_on_Hf": 0.67}}, "Si_O_Si_bridges": 47, "oxygens_on_one_Si": 2, "O_O_bonds": 0}, "structure_from_the_learned_potentials": {"cell_angstrom": [10.5, 10.5, 30.0], "elements": "O O O O Si O O Si O O O Si O O Si O O Si O O O O O O O O O O Si O Si O Si O O Si O Si O O O O Si O Si O O Si O O Si Si Si O O Si O O O O O Si Si O Si Si O Si Si Si O O O O O O O O O O Hf Hf Hf Hf Hf O Hf O O Hf Hf O O O O O O O O Hf O O O Hf Hf O Hf O O Hf Hf O Hf O O Hf O O O O O O Hf O O Hf Hf Hf O O Hf Hf Hf O Hf O O O O O O O O O Nb O O O O O O O O Nb Nb O O O O O Nb O O O P O O P O P O P", "tags": "0100001010110000100011001011011001110111011010101010100011111110001101102121212122212111221212222211221212211112222121111221121121112222111112211111111111111111111111111111", "positions_angstrom": [[1.927, 1.31, 7.603], [8.271, 9.063, 12.378], [3.949, 4.829, 5.832], [0.362, 1.265, 5.482], [1.901, 1.433, 5.97], [4.692, 8.739, 5.348], [6.744, 6.296, 12.276], [2.369, 4.428, 5.962], [3.018, 3.385, 10.982], [0.579, 6.617, 7.406], [0.526, 6.628, 11.719], [5.279, 5.713, 12.71], [9.398, 4.539, 7.183], [5.057, 4.369, 8.033], [8.849, 8.543, 6.028], [2.846, 0.21, 5.456], [0.766, 9.277, 11.983], [0.757, 1.27, 8.72], [10.086, 7.746, 5.307], [2.122, 8.178, 5.827], [9.472, 0.694, 11.48], [8.847, 5.106, 11.45], [7.41, 8.107, 5.395], [7.438, 3.297, 8.408], [5.449, 2.824, 10.106], [5.612, 6.641, 6.642], [4.876, 7.929, 9.537], [2.496, 7.978, 10.542], [5.364, 5.053, 6.602], [0.656, 4.025, 11.827], [4.508, 2.959, 11.415], [6.166, 9.104, 7.466], [8.04, 3.655, 6.931], [0.401, 7.258, 18.637], [0.1, 5.202, 9.509], [8.952, 8.257, 9.201], [9.86, 1.13, 7.915], [0.543, 0.258, 11.378], [4.462, 1.408, 11.903], [0.838, 2.612, 9.633], [2.357, 2.89, 5.409], [8.297, 9.645, 9.728], [7.578, 5.954, 10.931], [6.804, 4.389, 6.121], [1.504, 2.87, 11.101], [1.598, 4.3, 7.418], [4.581, 9.266, 11.754], [5.981, 8.136, 6.158], [6.777, 0.436, 11.454], [1.528, 5.65, 5.207], [5.204, 0.162, 11.165], [9.491, 1.085, 6.328], [6.129, 3.888, 9.136], [8.904, 10.156, 5.876], [3.611, 9.394, 7.654], [0.962, 7.053, 5.889], [5.088, 4.126, 12.389], [10.479, 8.135, 9.695], [8.091, 7.132, 9.972], [0.948, 0.089, 9.795], [6.544, 5.15, 10.02], [8.192, 10.239, 11.222], [4.054, 7.934, 10.954], [8.875, 8.168, 7.602], [4.966, 9.235, 8.545], [0.256, 5.11, 7.921], [4.222, 6.61, 11.869], [10.415, 5.256, 11.115], [3.306, 9.262, 6.054], [0.952, 8.003, 10.979], [5.064, 0.023, 9.536], [8.444, 2.309, 6.108], [2.526, 6.543, 24.731], [0.596, 10.465, 19.116], [2.522, 1.294, 24.734], [5.918, 0.543, 21.05], [6.024, 8.983, 24.789], [9.496, 3.601, 17.596], [4.271, 1.333, 22.779], [2.427, 7.805, 20.579], [9.525, 5.172, 23.259], [4.274, 2.586, 24.363], [0.776, 7.835, 24.361], [9.294, 4.018, 19.504], [7.773, 7.836, 24.361], [6.802, 9.924, 16.8], [0.823, 6.604, 20.632], [9.502, 0.007, 21.173], [7.774, 1.336, 22.778], [0.775, 2.585, 24.362], [0.805, 1.128, 20.622], [2.525, 8.983, 24.793], [5.896, 7.949, 20.341], [0.776, 4.057, 22.973], [0.77, 1.334, 22.777], [2.525, 3.734, 24.791], [9.523, 6.54, 24.731], [7.772, 6.585, 22.776], [2.608, 5.321, 21.139], [0.617, 9.757, 16.272], [6.023, 6.542, 24.731], [9.525, 3.731, 24.784], [9.674, 2.394, 20.529], [2.527, 10.422, 23.264], [9.583, 9.186, 19.237], [6.024, 1.293, 24.734], [6.024, 5.172, 23.26], [0.779, 4.734, 19.513], [9.414, 5.35, 21.135], [7.838, 6.759, 20.637], [4.124, 1.38, 20.576], [7.774, 9.308, 22.973], [6.024, 10.422, 23.263], [9.525, 8.98, 24.784], [6.025, 3.734, 24.788], [7.846, 1.205, 20.634], [4.272, 6.583, 22.774], [4.263, 5.595, 19.221], [8.031, 7.789, 18.904], [2.192, 2.548, 20.122], [6.108, 5.45, 21.124], [4.274, 4.056, 22.974], [4.274, 7.834, 24.361], [7.779, 10.292, 19.233], [4.536, 3.246, 20.036], [7.775, 2.586, 24.362], [6.424, 8.818, 18.532], [6.005, 4.444, 19.308], [4.274, 9.306, 22.974], [1.659, 7.974, 16.564], [9.644, 4.41, 15.929], [4.151, 6.921, 20.724], [9.526, 10.421, 23.261], [0.778, 9.308, 22.975], [2.525, 5.171, 23.261], [7.774, 4.058, 22.972], [7.321, 2.895, 19.663], [7.797, 5.37, 19.125], [3.019, 3.362, 17.675], [9.675, 7.83, 20.826], [2.603, 0.201, 21.157], [9.525, 1.289, 24.734], [0.773, 6.582, 22.777], [0.762, 0.564, 14.502], [8.255, 9.323, 14.231], [4.275, 9.115, 18.319], [5.69, 4.415, 17.161], [0.244, 5.968, 16.412], [10.081, 1.131, 16.491], [1.421, 1.485, 11.941], [5.176, 5.957, 14.322], [7.319, 7.748, 14.877], [10.07, 2.894, 14.658], [6.448, 6.337, 15.705], [2.67, 4.284, 19.285], [8.746, 0.763, 14.394], [3.941, 3.372, 15.035], [4.306, 1.066, 18.363], [2.303, 5.877, 17.828], [6.322, 10.28, 14.41], [4.563, 3.021, 16.576], [6.025, 1.71, 16.081], [5.986, 7.233, 17.22], [9.887, 8.84, 14.731], [10.067, 1.383, 14.987], [2.335, 10.49, 17.209], [4.442, 10.347, 16.1], [5.972, 0.206, 15.808], [7.878, 5.139, 15.6], [1.184, 6.775, 17.364], [9.632, 9.136, 17.276], [3.769, 10.334, 17.575]]}, "structure_after_r2SCAN": {"cell_angstrom": [10.5, 10.5, 30.0], "elements": "O O O O Si O O Si O O O Si O O Si O O Si O O O O O O O O O O Si O Si O Si O O Si O Si O O O O Si O Si O O Si O O Si Si Si O O Si O O O O O Si Si O Si Si O Si Si Si O O O O O O O O O O Hf Hf Hf Hf Hf O Hf O O Hf Hf O O O O O O O O Hf O O O Hf Hf O Hf O O Hf Hf O Hf O O Hf O O O O O O Hf O O Hf Hf Hf O O Hf Hf Hf O Hf O O O O O O O O O Nb O O O O O O O O Nb Nb O O O O O Nb O O O P O O P O P O P", "tags": "0100001010110000100011001011011001110111011010101010100011111110001101102121212122212111221212222211221212211112222121111221121121112222111112211111111111111111111111111111", "positions_angstrom": [[1.927, 1.31, 7.603], [8.362, 8.859, 12.389], [3.949, 4.829, 5.832], [0.362, 1.265, 5.482], [1.901, 1.433, 5.97], [4.692, 8.739, 5.348], [6.672, 6.278, 12.241], [2.369, 4.428, 5.962], [2.985, 3.3, 10.985], [0.579, 6.617, 7.406], [0.523, 6.607, 11.733], [5.202, 5.649, 12.614], [9.398, 4.539, 7.183], [5.057, 4.369, 8.033], [8.849, 8.543, 6.028], [2.846, 0.21, 5.456], [0.78, 9.255, 11.985], [0.757, 1.27, 8.72], [10.086, 7.746, 5.307], [2.122, 8.178, 5.827], [9.42, 0.596, 11.506], [8.832, 5.128, 11.446], [7.41, 8.107, 5.395], [7.438, 3.297, 8.408], [5.403, 2.744, 10.049], [5.612, 6.641, 6.642], [4.848, 7.903, 9.494], [2.442, 7.947, 10.464], [5.364, 5.053, 6.602], [0.626, 4.008, 11.833], [4.486, 2.879, 11.377], [6.166, 9.104, 7.466], [8.04, 3.655, 6.931], [0.039, 6.474, 18.954], [0.1, 5.195, 9.509], [8.89, 8.23, 9.205], [9.86, 1.13, 7.915], [0.499, 0.221, 11.375], [4.457, 1.341, 11.899], [0.81, 2.596, 9.649], [2.357, 2.89, 5.409], [8.207, 9.585, 9.772], [7.538, 5.926, 10.916], [6.804, 4.389, 6.121], [1.46, 2.833, 11.128], [1.598, 4.3, 7.418], [4.497, 9.179, 11.737], [5.981, 8.136, 6.158], [6.741, 0.243, 11.618], [1.528, 5.65, 5.207], [5.183, 0.064, 11.207], [9.491, 1.085, 6.328], [6.108, 3.84, 9.131], [8.904, 10.156, 5.876], [3.611, 9.394, 7.654], [0.962, 7.053, 5.889], [5.075, 4.051, 12.33], [10.405, 8.119, 9.731], [8.012, 7.063, 9.889], [0.93, 0.082, 9.795], [6.508, 5.062, 10.061], [8.169, 10.089, 11.31], [3.993, 7.87, 10.887], [8.875, 8.168, 7.602], [4.966, 9.235, 8.545], [0.256, 5.11, 7.921], [4.148, 6.508, 11.738], [10.402, 5.248, 11.116], [3.306, 9.262, 6.054], [0.921, 7.98, 10.978], [5.098, -0.013, 9.57], [8.444, 2.309, 6.108], [2.21, 5.681, 24.997], [0.262, 9.622, 19.174], [2.205, 0.432, 25.0], [5.624, -0.337, 21.356], [5.707, 8.121, 25.055], [9.034, 3.034, 17.813], [3.954, 0.471, 23.045], [2.105, 6.923, 20.834], [9.208, 4.31, 23.525], [3.958, 1.724, 24.629], [0.459, 6.973, 24.627], [8.955, 3.172, 19.776], [7.456, 6.974, 24.627], [6.514, 9.388, 17.176], [0.501, 5.724, 20.901], [9.249, -0.884, 21.4], [7.457, 0.474, 23.044], [0.458, 1.723, 24.628], [0.511, 0.218, 20.805], [2.208, 8.122, 25.059], [5.517, 7.107, 20.492], [0.459, 3.195, 23.239], [0.454, 0.472, 23.043], [2.208, 2.873, 25.057], [9.206, 5.678, 24.997], [7.455, 5.723, 23.042], [2.264, 4.44, 21.391], [0.304, 9.233, 16.876], [5.706, 5.68, 24.997], [9.208, 2.869, 25.05], [9.397, 1.484, 20.69], [2.21, 9.56, 23.53], [9.241, 8.276, 19.5], [5.707, 0.431, 25.0], [5.707, 4.31, 23.526], [0.454, 3.866, 19.743], [9.104, 4.469, 21.407], [7.487, 5.919, 20.908], [3.837, 0.509, 20.862], [7.457, 8.447, 23.239], [5.708, 9.56, 23.53], [9.208, 8.118, 25.05], [5.708, 2.872, 25.054], [7.554, 0.323, 20.911], [3.955, 5.721, 23.04], [3.924, 4.711, 19.473], [7.7, 6.926, 19.156], [1.843, 1.641, 20.238], [5.735, 4.643, 21.424], [3.957, 3.194, 23.24], [3.957, 6.972, 24.627], [7.464, 9.405, 19.542], [4.16, 2.405, 20.434], [7.458, 1.724, 24.628], [6.128, 8.009, 18.715], [5.667, 3.532, 19.665], [3.958, 8.445, 23.24], [1.339, 7.384, 17.01], [9.265, 3.882, 16.183], [3.829, 6.029, 20.981], [9.209, 9.56, 23.528], [0.461, 8.446, 23.241], [2.208, 4.309, 23.527], [7.457, 3.196, 23.238], [7.018, 2.027, 20.003], [7.432, 4.514, 19.481], [2.825, 2.572, 17.863], [9.323, 6.946, 21.12], [2.282, -0.661, 21.409], [9.208, 0.428, 25.0], [0.456, 5.721, 23.043], [0.787, 0.153, 15.088], [8.295, 8.982, 14.284], [4.045, 8.28, 18.252], [5.477, 3.552, 17.628], [-0.106, 5.405, 16.646], [9.635, 0.526, 16.801], [1.336, 1.458, 11.983], [5.029, 5.888, 14.21], [7.454, 7.312, 14.904], [10.05, 2.418, 15.092], [6.376, 6.008, 15.557], [2.346, 3.411, 19.491], [8.785, 0.383, 14.468], [4.022, 3.266, 15.231], [4.203, 0.174, 18.78], [1.933, 5.124, 18.079], [6.329, 9.719, 14.73], [4.381, 2.439, 16.689], [5.936, 1.194, 16.239], [5.867, 6.601, 17.177], [9.848, 8.512, 14.959], [9.995, 0.891, 15.355], [2.182, 9.922, 17.506], [4.265, 9.951, 16.31], [5.852, -0.32, 16.089], [7.49, 4.502, 15.579], [0.861, 6.102, 17.661], [9.235, 8.347, 17.525], [3.611, 9.649, 17.781]]}, "run_times": ["melt and quench of 2 cells with the learned potential PET-MAD, 64 runs (172 atoms): 2,159 to 6,848 s each on 4 vCPUs (AMD EPYC, Intel Xeon).", "r²SCAN relaxation, 127 runs (172 atoms): 137 to 785 s each on 16 vCPUs (AMD EPYC, Intel Xeon).", "HSE06 single point, 4 runs (172 atoms): 536 to 922 s each on 16 vCPUs (AMD EPYC, Intel Xeon)."]}